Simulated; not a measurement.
{"formula": "MnPd8Cu2", "space_group": "C2/m", "property": "magnetic ground state among collinear orders", "method": {"name": "r²SCAN", "program": "dft", "known_error": "On metals of V to Ni other than oxides and halides in our tests, it told rightly whether a magnet has a net moment or is an antiferromagnet in 82 of 96, made strong magnets' net moments 14% too large on average, and gave moments to 13 of 22 that have no magnetic order. Its competing phases and elements may have used any of our builds. Put on one zero, their energies agreed within 0.13 meV per atom in nine of ten, but about one magnetic run in fifty ended in another state."}, "notes": ["The moments are spins alone, and a site's is that within a sphere whose radius is about 0.4 of its atom's shortest bond.", "A label such as Pd1 counts that element's sites, in the structure's order.", "Plain r²SCAN's moments in the antiferromagnetic metals that we tested were about right where the measured ones are large, but 1 to 2 μB too high where those are about 2 μB or less. Plain r²SCAN also gives moments, small or large, to many metals that have no magnetic order."], "caution": "Some of these results are doubtful; see the notes after them.", "values": {"magnetic_order": "antiferromagnetic", "kind_of_order_is_decided_in_this_method": true, "net_moment_μB_per_formula_unit": 0.0, "site_moments_μB": {"Mn": [4.17, -4.17], "Pd1": [0.1, -0.1], "Pd2": [0.07, -0.07], "Pd3": [0.14, -0.14], "Pd4": [0.08, -0.08]}, "list_of_orders": [{"order": "the ground state's order (spins opposed in none of the Mn–Mn pairs at 3.88 Å, all at 6.17 Å and all at 7.16 Å)", "energy_meV_per_magnetic_atom": -9.9}, {"order": "spins opposed in none of the Mn–Mn pairs at 3.88 Å, all at 6.17 Å and none at 7.16 Å", "energy_meV_per_magnetic_atom": -5.7}, {"order": "spins opposed in none of the Mn–Mn pairs at 3.88 Å, none at 6.17 Å and all at 7.16 Å", "energy_meV_per_magnetic_atom": -1.5}, {"order": "parallel spins", "energy_meV_per_magnetic_atom": 0}, {"order": "spins opposed in all of the Mn–Mn pairs at 3.88 Å, all at 6.17 Å and half at 7.16 Å", "energy_meV_per_magnetic_atom": 7.2}]}, "structure": {"cell": {"a": 13.797, "b": 3.874, "c": 6.161, "beta": 106.72}, "sites": [["Mn", "2a", 0, 0, 0], ["Pd", "4i", 0.096, 0, 0.4573], ["Pd", "4i", 0.1821, 0, 0.9153], ["Pd", "4i", 0.3595, 0, 0.806], ["Pd", "4i", 0.4529, 0, 0.2698], ["Cu", "4i", 0.2729, 0, 0.3639]], "relaxed_in": "r²SCAN", "starting_structure": "a calculated one from the Alexandria database"}, "ground_state": {"method": "r²SCAN", "program": "dft", "energy_above_hull_meV_per_atom": 14}, "notes_on_the_results": {"notes": ["By their coarse meshes of k-points, the list's energies can be several meV off.", "Spins are parallel out to 3.87 Å, and opposed in all of the Mn–Mn pairs at 6.16 Å and in all at 7.17 Å.", "This is the lowest state found from six collinear starts. The list's distances and energies, per Mn, are from rougher runs with fewer k-points, on the structure relaxed from parallel spins. With the two compared states relaxed and with the full k-points, this state lies 11.3 meV per Mn below parallel spins. The list leaves out further states, from +10.5 up."]}}